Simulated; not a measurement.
{"formula": "CuScO2", "space_group": "P6_3/mmc", "property": "surface energy and band edges", "of": {"face": "(2 1 -3 0)", "termination": "CuO2, with 2 Sc at 0.35 Å beneath it as cut"}, "method": {"name": "r²SCAN on a slab, with HSE06 for the band edges that are marked so", "program": "dft", "known_error": "In our tests on ten faces, ionisation energies were on average 0.4 eV off in HSE06 and 0.8 in r²SCAN, and up to 1.1 and 1.7 too low (MgO), and seven faces' affinities 0.3 and 0.4 eV off on average, and up to 0.9 and 1.2; the surface energy is untested."}, "notes": ["The cut breaks 12.4 Sc–O (2.12 Å) bonds per nm², for the two new faces together.", "The slab is bare and stoichiometric. A learned potential (PET-OMat) chose its cut and starting positions, from which r²SCAN relaxed it, with its middle held. A reconstruction may have been missed.", "The remaining notes are on the crystal's structure and ground state.", "r²SCAN binds monovalent Cu in oxides too weakly against divalent Cu and the metal, by about 0.1 eV for each Cu atom in our test against measurement. So it makes Cu₂O unstable against CuO and Cu, though the real one is stable.", "r²SCAN puts Cu's and Ag's filled d levels too high, so such a compound's gap is typically 0.8 to 1.5 eV too narrow, and can close."], "values": {"surface_energy_J_per_m2": 1.11, "ionisation_energy_eV": 4.52, "electron_affinity_eV": 1.95, "ionisation_energy_hse06_eV": 5.13, "electron_affinity_hse06_eV": 1.46, "gap_at_face_eV": 2.57, "tensile_surface_stress_averaged_over_directions_N_per_m": 0.1, "outer_atoms_move_out_from_slab_middle_A": {"Cu": -0.11, "O": -0.04}}, "structure": {"cell": {"a": 3.216, "c": 11.351}, "sites": [["Cu", "2c", "1/3", "2/3", 0.25], ["Sc", "2a", 0, 0, 0], ["O", "4f", "1/3", "2/3", 0.0895]], "relaxed_in": "r²SCAN", "starting_structure": "a measured one from the Crystallography Open Database", "slab": {"atoms": 120, "thickness_A": 15.8, "surface_cell": {"a": 8.51, "b": 11.35, "gamma": 90.0}}}, "ground_state": {"method": "r²SCAN", "program": "dft", "energy_above_hull_meV_per_atom": 12, "magnetic_order": "none"}, "run_times": {"this_property": ["The learned potential PET-OMat, first guess at the structure, which DFT may not use (8 atoms): 9 s on 4 vCPUs (Intel Xeon).", "The learned potential PET-OMat, screening and relaxations of candidate slabs, 3 runs (at most 128 atoms): from 50 s (1 face) to 9.5 min (13 faces) on 16 vCPUs, summing to 12 min.", "r²SCAN relaxation in a fixed cell, 6 runs (cell with vacuum): from 52 s (48 atoms, 10 k-points, 4 steps) to 8.9 min (120 atoms, 4 k-points, 4 steps) on 16 vCPUs, summing to 27 min.", "r²SCAN single point, 5 runs: from 16 s (8 atoms, 138 k-points) to 1.7 min (32 atoms, 8 k-points, cell with vacuum) on 4 vCPUs (Intel Xeon), summing to 3.9 min.", "r²SCAN single point, 7 runs (cell with vacuum): from 41 s (48 atoms, 14 k-points) to 3.0 min (120 atoms, 6 k-points) on 16 vCPUs, summing to 10 min.", "r²SCAN single point with band energies, 3 runs (cell with vacuum): from 1.8 min (48 atoms, 14 k-points, bands at 23 k-points) to 8.3 min (120 atoms, 6 k-points, bands at 14 k-points) on 16 vCPUs, summing to 16 min.", "r²SCAN single point with band energies (8 atoms, 98 k-points, bands at 1 k-point): 4 s on 4 vCPUs (Intel Xeon).", "HSE06 single point with band energies (8 atoms, 98 k-points, bands at 4 k-points): 27 s on 16 vCPUs (AMD EPYC).", "HSE06 single point (32 atoms, 8 k-points, cell with vacuum): 4.0 min on 16 vCPUs (AMD EPYC).", "HSE06 single point, 2 runs (4 k-points, cell with vacuum): 23 min (64 atoms) and 2.3 h (80 atoms) on 32 vCPUs (AMD EPYC).", "Together these used 103 vCPU-hours.", "These runs were for 3 cuts of its faces together."]}}